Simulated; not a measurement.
{"formula": "Cs2AuZnO", "space_group": "P2_1/m", "property": "Bader charges", "method": {"name": "r²SCAN+rVV10, with Bader's analysis of the density", "program": "our DFT code", "known_error": "In our tests on over 100 crystals, our DFT code's and VASP's mean charges of an element differed by 0.01 e in the median, and by about 0.3 e at most, in perchlorates, where our DFT code's match a calculation with all the electrons."}, "notes": ["A Bader charge is not an oxidation state: in a salt it's usually smaller, and in an alloy it also counts how the atoms share the space.", "Our own script averages the atoms' charges, and gives any maximum of the density on a bond between two like atoms of a non-metal or metalloid to those atoms.", "Electrons between the atoms, as in an electride, count as an atom's unless the density has a maximum there.", "The values leave out spin–orbit coupling."], "caution": "The crystal's structure or ground state is in some doubt; see the notes after the results.", "structure": {"cell": {"a": 6.938, "b": 4.699, "c": 8.804, "beta": 105.28}, "sites": [["Cs", "2e", 0.0691, 0.25, 0.3421], ["Cs", "2e", 0.2447, 0.25, 0.9749], ["Au", "2e", 0.5755, 0.25, 0.3857], ["Zn", "2e", 0.5616, 0.25, 0.6886], ["O", "2e", 0.8136, 0.25, 0.829]], "relaxed_in": "r²SCAN+rVV10", "starting_structure": "a calculated one from the Alexandria database"}, "values": {"mean_charges_e": {"Cs": 0.76, "Au": -0.78, "Zn": 0.58, "O": -1.33}, "mean_basin_volumes_Å3": {"Cs": 35.4, "Au": 33.2, "Zn": 16.5, "O": 18.0}}, "ground_state": {"method": "r²SCAN+rVV10", "program": "our DFT code", "energy_above_hull_meV_per_atom": 31, "magnetic_order": "none"}, "notes_on_the_results": {"notes": ["The remaining notes are on the crystal's structure and ground state.", "The crystal's relaxation moved far from the starting structure."]}, "run_times": {"this_property": ["Our DFT code, r²SCAN+rVV10 single point with Bader charges (10 atoms, 320 k-points): 24 s on 16 vCPUs (Intel Xeon)."]}}